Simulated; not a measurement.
{"formula": "SrCaAgSn", "space_group": "F-43m", "property": "Mössbauer parameters", "of": {"nucleus": "119Sn"}, "method": {"name": "r²SCAN", "program": "dft", "known_error": "In our tests its isomer shifts missed 27 measured ones by 0.12 mm/s on average, and its splittings were typically a quarter off, and too large for tin(II)."}, "notes": ["The parameters are for atoms at rest. Velocities are for the γ ray of 23.87 keV.", "The isomer shift is against CaSnO₃ or SnO₂, from the density at the nucleus by a straight line that is fitted to the measured shifts of 27 sites. How well it ranks similar crystals hasn't been tested.", "The values leave out spin–orbit coupling."], "values": {"sites": {"Sn": {"isomer_shift_mm_per_s": 2.02, "quadrupole_splitting_mm_per_s": 0}}}, "structure": {"cell": {"a": 7.735}, "sites": [["Sr", "4a", 0, 0, 0], ["Ca", "4b", 0.5, 0.5, 0.5], ["Ag", "4c", 0.25, 0.25, 0.25], ["Sn", "4d", 0.75, 0.75, 0.75]], "relaxed_in": "r²SCAN", "starting_structure": "a calculated one from the Alexandria database"}, "ground_state": {"method": "r²SCAN", "program": "dft", "energy_above_hull_meV_per_atom": 87, "magnetic_order": "none"}, "notes_on_the_results": {"notes": ["By Löwdin's projections, Sn's valence shell holds 1.40 s and 3.35 p electrons. These counts move charge from anions to cations, so they compare only between sites with like neighbours, and to about 0.03 electron. In a few test crystals an s electron was worth about +3.6 mm/s of shift, and a p electron −0.4."]}, "run_times": {"this_property": ["r²SCAN single point with electric field gradients, 2 runs (4 atoms): 20 s (15×15×15 k-mesh) and 46 s (21×21×21 k-mesh) on 4 vCPUs (AMD EPYC).", "r²SCAN single point (4 atoms, 12×12×12 k-mesh): 13 s on 4 vCPUs (AMD EPYC).", "Together these used 5.3 vCPU-minutes."]}}